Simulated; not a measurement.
{"formula": "PrBiCu2O2S2", "space_group": "P4mm", "property": "orbital make-up of the electronic states", "method": {"name": "r²SCAN, with Löwdin's projections of the states", "program": "our DFT code", "known_error": "In our tests on 61 crystals, our DFT code and VASP agreed within 0.05 eV on a centre and 1 point on a share nine times in ten, but another choice of orbitals often changes a share by 10 to 60% of itself, and typically moves a centre by 0.1 eV, or by 0.3 for an early metal's d and 0.7 for a metal's p."}, "notes": ["Our DFT code projects the states on free atoms' orbitals, made orthogonal by Löwdin's method, and our own script averages over energy, so counts and shares are approximate.", "A shell's centre is the mean energy of the middle 80% of its filled states, over all its element's atoms, and its marks are the means around their 10% and 90% points. Its count includes its share of the bonds, so a formally empty shell has one too.", "What a shell has below the lowest energy that is counted, as in the 2s bands of N, O and F, is left out, so its count can be short.", "Energies are from the valence-band top, and states are counted down to −12 eV, or −17 for Bi 6s. A shell may have gaps between its marks, so its centre is a mean and needn't be a level. Weight in a distant band can pull a mark far out, and the centre too.", "The shares of the highest filled and the lowest empty state are means over any states that are degenerate with them. Those within 0.3 eV can differ, since a flatter band nearby can outweigh that state.", "The rest of the states lies in shells that aren't named, such as most elements' outer s, or in no orbital, as between the atoms. Most metals' empty p shells aren't projected on, so their neighbours' counts and shares take in part of that weight.", "The d shell of Pr is wide enough to take in part of the neighbours' states, so its weight in the filled states can be too high.", "These states are calculated without spin–orbit coupling, which would split Bi 6p, and could mix or swap the make-up of the band edges.", "The remaining notes are on the crystal's structure and ground state.", "Pr is calculated as trivalent, with its 4f electrons held in the core, so their moment and levels are left out. Its PAW file is pslibrary's, regenerated with an added f projector that was set by agreement with VASP.", "Pr's filled 4f level can really lie above the anions' bands, and narrow the gap greatly.", "The ground state's band edges weren't searched for again with spin–orbit coupling, so its gap with that may be too wide. The ground state's two gaps alone don't show whether spin–orbit coupling has inverted the bands.", "r²SCAN puts Cu's and Ag's filled d levels too high, so such a compound's gap is typically 0.6 to 1.1 eV too narrow, and can close.", "With spin–orbit coupling a gap in r²SCAN is usually too narrow, unless the bands are inverted, so it needn't be nearer the real one than the gap without.", "The ground state's values with spin–orbit coupling are our DFT code's without it, plus the changes that VASP finds in r²SCAN, since our DFT code can't add it with our PAW files that hold 4f electrons in the core."], "values": {"filled_shells": {"Pr 5d": {"electrons_per_atom": 1.4, "centre_eV": -4.16, "lower_mark_eV": -6.0, "upper_mark_eV": -1.3}, "Bi 6s": {"electrons_per_atom": 1.8, "centre_eV": -9.8, "lower_mark_eV": -11.6, "upper_mark_eV": -2.9}, "Bi 6p": {"electrons_per_atom": 1.4, "centre_eV": -5.03, "lower_mark_eV": -6.3, "upper_mark_eV": -2.2}, "Cu 3d": {"electrons_per_atom": 9.8, "centre_eV": -1.97, "lower_mark_eV": -3.8, "upper_mark_eV": -0.7}, "O 2p": {"electrons_per_atom": 4.9, "centre_eV": -4.03, "lower_mark_eV": -6.4, "upper_mark_eV": -2.7}, "S 3p": {"electrons_per_atom": 4.9, "centre_eV": -3.73, "lower_mark_eV": -5.8, "upper_mark_eV": -0.5}}, "shares_within_0.3_eV_of_the_valence_band_top_percent": {"Cu 3d": 49, "S 3p": 43, "Pr 5d": 2, "O 2p": 2, "Bi 6p": 1, "the rest": 3}, "shares_within_0.3_eV_of_the_conduction_band_bottom_percent": {"Bi 6p": 57, "S 3p": 7, "Cu 3d": 7, "Bi 6s": 3, "O 2p": 2, "the rest": 24}, "shares_of_the_highest_filled_state_percent": {"S 3p": 48, "Cu 3d": 46, "Bi 6p": 2, "O 2p": 2, "the rest": 2}, "shares_of_the_lowest_empty_state_percent": {"Bi 6p": 57, "Cu 3d": 9, "S 3p": 5, "Bi 6s": 3, "the rest": 26}}, "structure": {"cell": {"a": 3.905, "c": 8.579}, "sites": [["Pr", "1a", 0, 0, 0], ["Bi", "1b", 0.5, 0.5, 0.2956], ["Cu", "2c", 0.5, 0, 0.6586], ["O", "2c", 0.5, 0, 0.1601], ["S", "1a", 0, 0, 0.5081], ["S", "1b", 0.5, 0.5, 0.8331]], "relaxed_in": "r²SCAN", "starting_structure": "a calculated one from the Open Quantum Materials Database"}, "ground_state": {"method": "r²SCAN", "program": "our DFT code", "energy_above_hull_meV_per_atom": 0, "magnetic_order_without_4f_moments": "none"}, "run_times": {"this_property": ["Our DFT code, r²SCAN single point with density of states (8 atoms, 256 k-points, 1,372-point k-mesh for the density of states): 11 s on 16 vCPUs (AMD EPYC)."]}}